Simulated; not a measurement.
{"formula": "PbO", "space_group": "P4/nmm", "property": "point defect", "of": {"defect": "interstitial Li"}, "method": {"name": "r²SCAN+rVV10 supercell at one k-point, searched from several starting structures in PBEsol, corrected for its size, and set against HSE06's band edges, with the energies of the states that are stable or nearly so from a larger supercell of 100 atoms", "program": "VASP 6.6.1, with our DFT code for the band edges and the permittivity, and pydefect 0.10.1 for the correction", "known_error": "This sort of defect wasn't checked systematically, but donors' levels deeper than 0.1 eV were 0.4 eV from measured ones on average, and anion vacancies' 0.6 eV; formation energies were 0.5 eV off for Schottky and Frenkel pairs, nearly all in halides, and a like calculation of neutral oxygen vacancies was 0.8 eV off; those tests had no larger supercell."}, "notes": ["Charges from +1 to −1 were calculated, in a supercell of 48 atoms whose images lie 10.2 Å apart. There, at one mean-value k-point, away from Γ, VASP relaxed six defect structures with PBEsol, and then, with r²SCAN+rVV10, the best at each charge that the defect held. A relaxation stops, often at its first step in the second functional, once it is predicted to gain under 4 meV more in the first or 8 meV in the second, and that gain is counted. One that runs out of steps may have up to 50 meV left. The size correction (after Kumagai and Oba) uses a static permittivity of 8.5 to 19.5 by axis.", "O₂ is taken as no richer than at 1000 K and 1 bar, and all else is at 0 K.", "Only its likeliest places were calculated, so a lower one may have been missed. Only the nearest neighbours are listed, so longer bonds may be left out.", "The remaining notes are on the crystal's structure and ground state.", "The gap in r²SCAN+rVV10 is typically 20 to 30% too narrow, by our tests."], "structure": {"origin_choice": 2, "cell": {"a": 3.979, "c": 5.012}, "sites": [["Pb", "2c", 0.25, 0.25, 0.2363], ["O", "2a", 0.75, 0.25, 0]], "relaxed_in": "r²SCAN+rVV10", "starting_structure": "a measured one from the Crystallography Open Database"}, "values": {"host_band_gap_eV": 1.89, "stable_charges": [1, 0], "transition_levels": [{"charges": "+1/0", "above_valence_band_eV": 1.87, "below_conduction_band_eV": 0.02, "kind": "shallow donor"}], "formation_energy_with_fermi_level_at_valence_band_top_eV": {"+1": 0.1, "0": 1.98}, "formation_energy_with_fermi_level_in_mid_gap_eV": 1.05, "growth_for_these_energies": {"favours_the_defect": "most", "chemical_potentials_from_elements_at_0_K_eV": {"Li": -1.74}, "in_equilibrium_with": ["elemental Pb", "solid Li₂O from the Materials Project"]}}, "ground_state": {"method": "r²SCAN+rVV10", "program": "our DFT code", "energy_above_hull_meV_per_atom": 0, "magnetic_order": "none"}, "notes_on_the_results": {"notes": ["Aligned by the mean electrostatic potential, HSE06's valence-band top lies 0.26 eV below r²SCAN+rVV10's, and its conduction-band bottom 0.13 eV above r²SCAN+rVV10's, whose gap is 1.50 eV with the supercell's settings. These values leave out spin–orbit coupling, which narrows the ground state's gap by 0.05 eV. Unless it is said below, a deep level stays put while those edges move, so its depth changes by that edge's shift.", "With r²SCAN+rVV10, VASP also relaxed the states that are stable or nearly so in a larger supercell, of 100 atoms whose images lie 12.9 Å apart, and corrected them likewise. That changed their energies by −0.02 eV at +1. The results include those changes, while the structures and any other state's energy are the first cell's. Counting from the valence-band top, the first cell alone gave (+1/0) shallow, about 0.021 eV from the conduction-band bottom by a hydrogen-like model.", "The level (+1/0) is shallow: no deeper state of its electron was found by a search that began in PBEsol, and a hydrogen-like model with a calculated band mass of 0.34 free-electron masses binds it by roughly 0.021 eV.", "At a charge of +1, it has 4 O at 2.12 to 2.15 Å and 1 Pb at 2.45 Å.", "From its element at 0 K, whatever else that would form, it costs 1.74 eV less."]}, "run_times": {"this_property": ["Our DFT code, r²SCAN single point, 2 runs (4 atoms): 4 s (108 k-points) and 4 s (490 k-points) on 4 vCPUs (Intel Xeon).", "Our DFT code, r²SCAN single point with band energies, 3 runs (4 atoms): from 3 s (108 k-points, bands at 89 k-points) to 5 s (216 k-points, bands at 4 k-points) on 4 vCPUs, summing to 12 s.", "Our DFT code, HSE06 single point with band energies (4 atoms, 108 k-points, bands at 1 k-point): 11 s on 16 vCPUs (AMD EPYC).", "Our DFT code, r²SCAN DFPT Γ-point phonons, permittivity and Born charges with their ground state (4 atoms, 192 k-points, further k-points of its own for the field's response): 22 s on 4 vCPUs (AMD EPYC).", "pydefect, finite-size charge corrections, 7 runs: 2 to 3 s each on 4 vCPUs (AMD EPYC), summing to 18 s.", "Its runs, timed or not, include those on the perfect crystal, and any on an element, but not those behind its hull of competing phases."]}}